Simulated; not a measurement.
{"formula": "CrVMoO7", "space_group": "P-1", "property": "infrared spectrum", "method": {"name": "r²SCAN+U (U = 1 eV on Cr, 1 eV on V and 2.7 eV on Mo), from the harmonic vibrations at Γ and the Born charges, with those charges from Berry phases, and with the electronic permittivity in HSE06", "program": "dft", "known_error": "In our tests of r²SCAN on 200 measured infrared and Raman lines of 41 crystals, half of the frequencies were within 1.6% and nine in ten within 7%, soft ones worst, but no intensity was compared with a measurement; none of those tests was on a magnet."}, "notes": ["In our tests HSE06's electronic permittivity was 5% below the measured one in MnO, and 7 to 25% below PBEsol+U's in four oxides.", "By symmetry, the optical modes are 30Ag, seen in Raman spectra alone; and 27Au, seen in infrared spectra alone.", "The lines are at their harmonic, transverse frequencies. Stability away from Γ wasn't calculated. Intensities are areas, averaged over directions and for a mole of the formula as it's written. A relative one has the largest as 100, and is null where symmetry forbids the line. Only the main shares of the kinetic energy are given. A line with no motion named may still stretch bonds.", "The remaining notes are on the crystal's structure and ground state.", "In our tests on oxides, the gap in r²SCAN with a U missed measured ones by 0.5 eV on average, and was about as often too wide as too narrow.", "r²SCAN+U can choose the wrong magnetic order, or give one to a crystal that really has none."], "caution": "Some of these results are doubtful; see the notes after them.", "structure": {"cell": {"a": 5.523, "b": 6.608, "c": 7.867, "alpha": 83.85, "beta": 90.49, "gamma": 78.26}, "sites": [["Cr", "2i", 0.1733, 0.3124, 0.0951], ["V", "2i", 0.3112, 0.7605, 0.164], ["Mo", "2i", 0.2874, 0.7898, 0.6091], ["O", "2i", 0.0591, 0.6822, 0.7181], ["O", "2i", 0.108, 0.6235, 0.0745], ["O", "2i", 0.2062, 0.0123, 0.1119], ["O", "2i", 0.2091, 0.0538, 0.5973], ["O", "2i", 0.3366, 0.7034, 0.3926], ["O", "2i", 0.4105, 0.3092, 0.9149], ["O", "2i", 0.437, 0.2911, 0.2649]], "relaxed_in": "r²SCAN+U (U = 1 eV on Cr, 1 eV on V and 2.7 eV on Mo)", "starting_structure": "a measured one from the Crystallography Open Database"}, "values": {"infrared_active_lines": 27, "strongest_line_cm-1": 798, "its_intensity_km_per_mol": 3170, "total_intensity_km_per_mol": 11620, "highest_polar_longitudinal_frequency_cm-1": 1041, "lines": [{"frequency_cm-1": 63, "symmetry": "Ag", "relative_intensity": null, "raman_active": true, "kinetic_energy": "O 47%, Mo 46%"}, {"frequency_cm-1": 73, "symmetry": "Ag", "relative_intensity": null, "raman_active": true, "kinetic_energy": "O 55%, Mo 37%"}, {"frequency_cm-1": 89, "symmetry": "Au", "relative_intensity": 0, "raman_active": false, "kinetic_energy": "O 75%"}, {"frequency_cm-1": 100, "symmetry": "Au", "relative_intensity": 0, "raman_active": false, "kinetic_energy": "O 85%"}, {"frequency_cm-1": 103, "symmetry": "Ag", "relative_intensity": null, "raman_active": true, "kinetic_energy": "O 46%, Mo 40%"}, {"frequency_cm-1": 114, "symmetry": "Ag", "relative_intensity": null, "raman_active": true, "kinetic_energy": "O 74%"}, {"frequency_cm-1": 119, "symmetry": "Au", "relative_intensity": 0, "raman_active": false, "kinetic_energy": "Mo 36%, O 33%, V 19%"}, {"frequency_cm-1": 121, "symmetry": "Ag", "relative_intensity": null, "raman_active": true, "kinetic_energy": "O 74%, Mo 15%"}, {"frequency_cm-1": 132, "symmetry": "Au", "relative_intensity": 0, "raman_active": false, "kinetic_energy": "O 92%"}, {"frequency_cm-1": 150, "symmetry": "Ag", "relative_intensity": null, "raman_active": true, "kinetic_energy": "O 65%, V 20%"}, {"frequency_cm-1": 163, "symmetry": "Ag", "relative_intensity": null, "raman_active": true, "kinetic_energy": "O 74%, V 18%"}, {"frequency_cm-1": 190, "symmetry": "Ag", "relative_intensity": null, "raman_active": true, "kinetic_energy": "O 69%, V 15%"}, {"frequency_cm-1": 205, "symmetry": "Au", "relative_intensity": 0, "raman_active": false, "kinetic_energy": "O 98%"}, {"frequency_cm-1": 209, "symmetry": "Ag", "relative_intensity": null, "raman_active": true, "kinetic_energy": "O 74%"}, {"frequency_cm-1": 215, "symmetry": "Ag", "relative_intensity": null, "raman_active": true, "kinetic_energy": "O 55%, V 26%, Cr 17%"}, {"frequency_cm-1": 220, "symmetry": "Au", "relative_intensity": 2, "raman_active": false, "kinetic_energy": "O 79%"}, {"frequency_cm-1": 229, "symmetry": "Au", "relative_intensity": 0, "raman_active": false, "kinetic_energy": "O 88%"}, {"frequency_cm-1": 276, "symmetry": "Au", "relative_intensity": 1, "raman_active": false, "kinetic_energy": "O 64%, Mo 26%"}, {"frequency_cm-1": 291, "symmetry": "Ag", "relative_intensity": null, "raman_active": true, "kinetic_energy": "O 65%, Cr 30%"}, {"frequency_cm-1": 291, "symmetry": "Au", "relative_intensity": 1, "raman_active": false, "kinetic_energy": "O 52%, Mo 22%, Cr 20%"}, {"frequency_cm-1": 300, "symmetry": "Ag", "relative_intensity": null, "raman_active": true, "kinetic_energy": "O 70%, Mo 18%"}, {"frequency_cm-1": 304, "symmetry": "Au", "relative_intensity": 2, "raman_active": false, "kinetic_energy": "O 79%"}, {"frequency_cm-1": 306, "symmetry": "Au", "relative_intensity": 5, "raman_active": false, "kinetic_energy": "Cr 46%, O 43%"}, {"frequency_cm-1": 318, "symmetry": "Au", "relative_intensity": 0, "raman_active": false, "kinetic_energy": "O 82%"}, {"frequency_cm-1": 320, "symmetry": "Ag", "relative_intensity": null, "raman_active": true, "kinetic_energy": "O 64%"}, {"frequency_cm-1": 332, "symmetry": "Ag", "relative_intensity": null, "raman_active": true, "kinetic_energy": "O 78%"}, {"frequency_cm-1": 342, "symmetry": "Au", "relative_intensity": 4, "raman_active": false, "kinetic_energy": "O 85%"}, {"frequency_cm-1": 345, "symmetry": "Ag", "relative_intensity": null, "raman_active": true, "kinetic_energy": "O 83%"}, {"frequency_cm-1": 349, "symmetry": "Ag", "relative_intensity": null, "raman_active": true, "kinetic_energy": "O 81%"}, {"frequency_cm-1": 352, "symmetry": "Au", "relative_intensity": 0, "raman_active": false, "kinetic_energy": "O 88%"}, {"frequency_cm-1": 356, "symmetry": "Au", "relative_intensity": 2, "raman_active": false, "kinetic_energy": "O 88%"}, {"frequency_cm-1": 361, "symmetry": "Ag", "relative_intensity": null, "raman_active": true, "kinetic_energy": "O 87%"}, {"frequency_cm-1": 366, "symmetry": "Ag", "relative_intensity": null, "raman_active": true, "kinetic_energy": "O 64%, Cr 35%"}, {"frequency_cm-1": 369, "symmetry": "Ag", "relative_intensity": null, "raman_active": true, "kinetic_energy": "O 53%, Cr 33%"}, {"frequency_cm-1": 371, "symmetry": "Au", "relative_intensity": 4, "raman_active": false, "kinetic_energy": "O 69%, V 15%, Cr 15%"}, {"frequency_cm-1": 397, "symmetry": "Au", "relative_intensity": 11, "raman_active": false, "kinetic_energy": "Cr 46%, O 34%, V 19%"}, {"frequency_cm-1": 407, "symmetry": "Ag", "relative_intensity": null, "raman_active": true, "kinetic_energy": "O 51%, Cr 32%, V 17%"}, {"frequency_cm-1": 412, "symmetry": "Ag", "relative_intensity": null, "raman_active": true, "kinetic_energy": "O 51%, Cr 36%"}, {"frequency_cm-1": 413, "symmetry": "Au", "relative_intensity": 18, "raman_active": false, "kinetic_energy": "O 52%, Cr 40%"}, {"frequency_cm-1": 467, "symmetry": "Ag", "relative_intensity": null, "raman_active": true, "kinetic_energy": "O 86%"}, {"frequency_cm-1": 473, "symmetry": "Au", "relative_intensity": 3, "raman_active": false, "kinetic_energy": "O 52%, V 30%"}, {"frequency_cm-1": 509, "symmetry": "Ag", "relative_intensity": null, "raman_active": true, "kinetic_energy": "O 57%, V 29%"}, {"frequency_cm-1": 513, "symmetry": "Au", "relative_intensity": 20, "raman_active": false, "kinetic_energy": "O 74%, V 17%"}, {"frequency_cm-1": 704, "symmetry": "Au", "relative_intensity": 89, "raman_active": false, "kinetic_energy": "O 73%, V 25%", "motion": "stretches V–O"}, {"frequency_cm-1": 743, "symmetry": "Ag", "relative_intensity": null, "raman_active": true, "kinetic_energy": "O 80%", "motion": "stretches V–O"}, {"frequency_cm-1": 794, "symmetry": "Ag", "relative_intensity": null, "raman_active": true, "kinetic_energy": "O 78%, V 19%", "motion": "stretches V–O"}, {"frequency_cm-1": 798, "symmetry": "Au", "relative_intensity": 100, "raman_active": false, "kinetic_energy": "O 78%", "motion": "stretches V–O and Mo–O"}, {"frequency_cm-1": 846, "symmetry": "Ag", "relative_intensity": null, "raman_active": true, "kinetic_energy": "O 82%, Mo 17%", "motion": "stretches Mo–O"}, {"frequency_cm-1": 847, "symmetry": "Au", "relative_intensity": 43, "raman_active": false, "kinetic_energy": "O 83%, Mo 16%", "motion": "stretches Mo–O"}, {"frequency_cm-1": 898, "symmetry": "Ag", "relative_intensity": null, "raman_active": true, "kinetic_energy": "O 71%, V 28%", "motion": "stretches V–O"}, {"frequency_cm-1": 901, "symmetry": "Au", "relative_intensity": 8, "raman_active": false, "kinetic_energy": "O 81%", "motion": "stretches Mo–O"}, {"frequency_cm-1": 947, "symmetry": "Ag", "relative_intensity": null, "raman_active": true, "kinetic_energy": "O 84%", "motion": "stretches Mo–O"}, {"frequency_cm-1": 957, "symmetry": "Au", "relative_intensity": 31, "raman_active": false, "kinetic_energy": "O 80%", "motion": "stretches V–O"}, {"frequency_cm-1": 960, "symmetry": "Au", "relative_intensity": 19, "raman_active": false, "kinetic_energy": "O 90%", "motion": "stretches V–O"}, {"frequency_cm-1": 967, "symmetry": "Ag", "relative_intensity": null, "raman_active": true, "kinetic_energy": "O 89%", "motion": "stretches V–O and Mo–O"}, {"frequency_cm-1": 1000, "symmetry": "Ag", "relative_intensity": null, "raman_active": true, "kinetic_energy": "O 94%", "motion": "stretches Mo–O"}, {"frequency_cm-1": 1002, "symmetry": "Au", "relative_intensity": 1, "raman_active": false, "kinetic_energy": "O 94%", "motion": "stretches Mo–O"}]}, "ground_state": {"method": "r²SCAN+U", "program": "dft", "energy_above_hull_meV_per_atom": 5, "magnetic_order": "antiferromagnetic"}, "notes_on_the_results": {"notes": ["The second strongest line, at 704 cm⁻¹, is 89% as strong as the strongest, so a small error could make them change places.", "The Born charges, as means over directions and each element's atoms, are 4.34 for Cr, 4.50 for V, 4.63 for Mo and −1.92 for O."]}, "run_times": {"this_property": ["r²SCAN+U finite-difference Γ-point phonons with their ground state (40 atoms, 36 k-points, spin-polarised): 2.2 h on 16 vCPUs (AMD EPYC).", "r²SCAN+U single point with Berry-phase polarisation, 61 runs (40 atoms, 45 k-points, spin-polarised): 3.5 to 8.2 min each on 16 vCPUs, summing to 6.0 h.", "HSE06 single point (40 atoms, 12 k-points, spin-polarised): 93 s on 16 vCPUs (AMD EPYC).", "HSE06 DFPT permittivity and Born charges with their ground state (40 atoms, 12 k-points, spin-polarised): 46 min on 32 vCPUs (AMD EPYC).", "Together these used 156 vCPU-hours."]}}